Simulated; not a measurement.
{"material": "amorphous Ta₀.₈Hf₀.₂O₂.₀₆N₀.₂₃ on GaN", "family": "amorphous insulators on GaN and silicon carbide", "design": {"channel": "GaN", "host": "Ta", "guest": "Hf", "share": 0.2, "nitrogen": 0.1}, "what": "one periodic stack of amorphous Ta₀.₈Hf₀.₂O₂.₀₆N₀.₂₃ and GaN(0001), with two interfaces", "formula": "Ga120Hf6Ta24H18N128O69", "method": "Quenched from the melt with the learned potential PET-MAD, and partly relaxed in r²SCAN with the channel's inner planes held. The barriers use this stack's line-up, HSE06 edges for the channel, and dielectric-dependent PBE0 edges for the vibrating glass. The channel is two mirrored halves, whose backs are capped with hydrogen and face each other across a gap.", "check_against_measurements": {"summary": "Barriers for holes were compared with 18 photoemission values from three groups, mostly of simple oxides on GaN. A change of insulator within one group's values was 0.63 eV off, against 1.03 eV for predicting no change, but among the metal oxides alone it was hardly better than predicting no change. Barriers for electrons failed the same check (1.6 eV off, no better than no change), and oxynitrides, the interface's own dipole and the other properties are unchecked.", "properties": {"barrier for holes": {"bar": "missed, with an error in a change of 0.63 eV, where 0.5 was allowed and predicting no change gives 1.03", "least_change_taken_as_resolved": "0.65 eV"}}, "failed": {"barrier for electrons": "an error in a change of 1.63 eV, against a bar of 0.50 and 1.60 for predicting no change"}}, "known_limit": "Against 12 measured cases on GaN and SiC, ten of this method's conduction edges were within about 0.8 eV, as often high as low. MgO's was about 3 eV too low, and that of an oxide of Al and Ti 1.5 eV too high. So a change in the barrier for electrons between insulators was no better than predicting none.", "caveats": ["By our own rule, a cell is partly crystallised if its cations' strongest Bragg peak is over half a perfect crystal's. Glassy ones have 0.15 to 0.4 of it, and some lie between.", "The hybrid's gaps of these glasses can miss those of real films by about 2 eV either way. Silica's is 9.9 eV against a measured 8.9 (Afanas'ev and Stesmans, 2000), and MgO's barriers on GaN are 2.3 eV for holes and 0.1 for electrons, against a measured 1.2 and 2.8 (Supardan and colleagues, 2019)."], "against_photoemission": "This very pair wasn't compared. In the check's Ta₂O₅ on GaN, the insulator's conduction edge over the channel's valence edge is 0.78 eV above one group's measured value, and the barrier for holes is 0.44 eV above one group's measured value. Nitrogen moves the valence edge, and this design may miss by another amount.", "quench_ps": 13.8, "partly_crystallised": false, "strongest_bragg_peak_of_the_cations": 0.231, "barriers_ev": {"electrons": 1.18, "holes": 0.728}, "r2scan_gap_at_one_k_point_ev": 2.243, "largest_force_left_ev_angstrom": 0.081, "structure_from_learned_potential": {"lattice_angstrom": [[9.567, 5.524, 0.0], [-9.567, 5.524, 0.0], [0.0, 0.0, 45.432]], "sites_fractional": [["Ga", 0.9965, 0.5004, 0.6177], ["Ga", 0.1645, 0.8393, 0.6175], ["Ga", 0.9955, 0.004, 0.6182], ["Ga", 0.164, 0.3351, 0.62], ["Ga", 0.3326, 0.6684, 0.6179], ["Ga", 0.3298, 0.165, 0.6161], ["Ga", 0.498, 0.5009, 0.6162], ["Ga", 0.6668, 0.8354, 0.6169], ["Ga", 0.4997, 0.0007, 0.6166], ["Ga", 0.6656, 0.3327, 0.6151], ["Ga", 0.8343, 0.6717, 0.6177], ["Ga", 0.8312, 0.1662, 0.6196], ["N", 0.1647, 0.6698, 0.6051], ["N", 0.3331, 0.0004, 0.6031], ["N", 0.1638, 0.1698, 0.6046], ["N", 0.3289, 0.4993, 0.6042], ["N", 0.497, 0.8312, 0.6031], ["N", 0.4972, 0.3334, 0.6022], ["N", 0.6653, 0.6674, 0.6038], ["N", 0.8323, 0.003, 0.603], ["N", 0.6673, 0.166, 0.6026], ["N", 0.8326, 0.5044, 0.6032], ["N", 0.9989, 0.8392, 0.6028], ["N", 0.9994, 0.3337, 0.6044], ["Ga", 0.1664, 0.6672, 0.5611], ["Ga", 0.3336, 0.9999, 0.5602], ["Ga", 0.1657, 0.1673, 0.5609], ["Ga", 0.332, 0.4993, 0.5608], ["Ga", 0.4996, 0.8327, 0.5604], ["Ga", 0.4998, 0.3333, 0.5599], ["Ga", 0.6669, 0.6669, 0.5605], ["Ga", 0.8336, 0.0009, 0.5605], ["Ga", 0.6674, 0.1662, 0.5602], ["Ga", 0.8336, 0.5011, 0.5603], ["Ga", 0.9998, 0.8345, 0.5604], ["Ga", 0.9997, 0.3327, 0.5612], ["N", 0.0, 0.5, 0.5463], ["N", 0.1667, 0.8333, 0.5463], ["N", 0.0, 0.0, 0.5463], ["N", 0.1667, 0.3333, 0.5463], ["N", 0.3333, 0.6667, 0.5463], ["N", 0.3333, 0.1667, 0.5463], ["N", 0.5, 0.5, 0.5463], ["N", 0.6667, 0.8333, 0.5463], ["N", 0.5, 0.0, 0.5463], ["N", 0.6667, 0.3333, 0.5463], ["N", 0.8333, 0.6667, 0.5463], ["N", 0.8333, 0.1667, 0.5463], ["Ga", 0.0, 0.5, 0.5032], ["Ga", 0.1667, 0.8333, 0.5032], ["Ga", 0.0, 0.0, 0.5032], ["Ga", 0.1667, 0.3333, 0.5032], ["Ga", 0.3333, 0.6667, 0.5032], ["Ga", 0.3333, 0.1667, 0.5032], ["Ga", 0.5, 0.5, 0.5032], ["Ga", 0.6667, 0.8333, 0.5032], ["Ga", 0.5, 0.0, 0.5032], ["Ga", 0.6667, 0.3333, 0.5032], ["Ga", 0.8333, 0.6667, 0.5032], ["Ga", 0.8333, 0.1667, 0.5032], ["N", 0.1667, 0.6667, 0.4891], ["N", 0.3333, 1.0, 0.4891], ["N", 0.1667, 0.1667, 0.4891], ["N", 0.3333, 0.5, 0.4891], ["N", 0.5, 0.8333, 0.4891], ["N", 0.5, 0.3333, 0.4891], ["N", 0.6667, 0.6667, 0.4891], ["N", 0.8333, 1.0, 0.4891], ["N", 0.6667, 0.1667, 0.4891], ["N", 0.8333, 0.5, 0.4891], ["N", 0.0, 0.8333, 0.4891], ["N", 1.0, 0.3333, 0.4891], ["Ga", 0.1667, 0.6667, 0.4461], ["Ga", 0.3333, 1.0, 0.4461], ["Ga", 0.1667, 0.1667, 0.4461], ["Ga", 0.3333, 0.5, 0.4461], ["Ga", 0.5, 0.8333, 0.4461], ["Ga", 0.5, 0.3333, 0.4461], ["Ga", 0.6667, 0.6667, 0.4461], ["Ga", 0.8333, 1.0, 0.4461], ["Ga", 0.6667, 0.1667, 0.4461], ["Ga", 0.8333, 0.5, 0.4461], ["Ga", 0.0, 0.8333, 0.4461], ["Ga", 1.0, 0.3333, 0.4461], ["N", 0.0, 0.5, 0.432], ["N", 0.1667, 0.8333, 0.432], ["N", 0.0, 0.0, 0.432], ["N", 0.1667, 0.3333, 0.432], ["N", 0.3333, 0.6667, 0.432], ["N", 0.3333, 0.1667, 0.432], ["N", 0.5, 0.5, 0.432], ["N", 0.6667, 0.8333, 0.432], ["N", 0.5, 0.0, 0.432], ["N", 0.6667, 0.3333, 0.432], ["N", 0.8333, 0.6667, 0.432], ["N", 0.8333, 0.1667, 0.432], ["Ga", 0.0, 0.5, 0.3889], ["Ga", 0.1667, 0.8333, 0.3889], ["Ga", 0.0, 0.0, 0.3889], ["Ga", 0.1667, 0.3333, 0.3889], ["Ga", 0.3333, 0.6667, 0.3889], ["Ga", 0.3333, 0.1667, 0.3889], ["Ga", 0.5, 0.5, 0.3889], ["Ga", 0.6667, 0.8333, 0.3889], ["Ga", 0.5, 0.0, 0.3889], ["Ga", 0.6667, 0.3333, 0.3889], ["Ga", 0.8333, 0.6667, 0.3889], ["Ga", 0.8333, 0.1667, 0.3889], ["N", 0.1667, 0.6667, 0.3748], ["N", 0.3333, 1.0, 0.3748], ["N", 0.1667, 0.1667, 0.3748], ["N", 0.3333, 0.5, 0.3748], ["N", 0.5, 0.8333, 0.3748], ["N", 0.5, 0.3333, 0.3748], ["N", 0.6667, 0.6667, 0.3748], ["N", 0.8333, 1.0, 0.3748], ["N", 0.6667, 0.1667, 0.3748], ["N", 0.8333, 0.5, 0.3748], ["N", 0.0, 0.8333, 0.3748], ["N", 1.0, 0.3333, 0.3748], ["H", 0.3333, 1.0, 0.3524], ["H", 0.1667, 0.1667, 0.3524], ["H", 0.3333, 0.5, 0.3524], ["H", 0.5, 0.8333, 0.3524], ["H", 0.6667, 0.6667, 0.3524], ["H", 0.6667, 0.1667, 0.3524], ["H", 0.8333, 0.5, 0.3524], ["H", 0.0, 0.8333, 0.3524], ["H", 1.0, 0.3333, 0.3524], ["Ga", 0.0002, 0.4963, 0.0005], ["Ga", 0.1649, 0.8353, 0.0022], ["Ga", 0.9969, 0.996, 0.999], ["Ga", 0.1633, 0.3272, 0.0016], ["Ga", 0.33, 0.6662, 0.9999], ["Ga", 0.3319, 0.1654, 0.0003], ["Ga", 0.4993, 0.4964, 0.9987], ["Ga", 0.6599, 0.827, 0.9988], ["Ga", 0.4959, 0.9978, 0.0018], ["Ga", 0.6641, 0.3308, 0.9991], ["Ga", 0.8293, 0.6622, 0.0009], ["Ga", 0.826, 0.1618, 0.0005], ["N", 0.164, 0.6654, 0.0139], ["N", 0.3312, 0.0007, 0.0156], ["N", 0.1624, 0.1615, 0.0145], ["N", 0.3311, 0.4974, 0.0128], ["N", 0.4959, 0.8303, 0.0145], ["N", 0.497, 0.3326, 0.0145], ["N", 0.6614, 0.662, 0.0141], ["N", 0.8284, 0.9949, 0.0125], ["N", 0.6631, 0.1643, 0.0144], ["N", 0.8341, 0.4963, 0.0137], ["N", 0.9964, 0.8318, 0.0149], ["N", 0.9962, 0.3283, 0.0144], ["Ga", 0.1665, 0.6665, 0.0572], ["Ga", 0.3334, 0.0007, 0.0578], ["Ga", 0.1663, 0.1653, 0.0572], ["Ga", 0.3339, 0.4998, 0.0566], ["Ga", 0.4998, 0.8329, 0.0572], ["Ga", 0.4997, 0.3336, 0.057], ["Ga", 0.6656, 0.6659, 0.0569], ["Ga", 0.8329, 0.999, 0.0564], ["Ga", 0.6663, 0.1669, 0.0572], ["Ga", 0.8333, 0.4993, 0.0569], ["Ga", 0.9995, 0.8335, 0.0574], ["Ga", 0.9995, 0.3326, 0.0574], ["N", 0.0, 0.5, 0.0713], ["N", 0.1667, 0.8333, 0.0713], ["N", 0.0, 0.0, 0.0713], ["N", 0.1667, 0.3333, 0.0713], ["N", 0.3333, 0.6667, 0.0713], ["N", 0.3333, 0.1667, 0.0713], ["N", 0.5, 0.5, 0.0713], ["N", 0.6667, 0.8333, 0.0713], ["N", 0.5, 0.0, 0.0713], ["N", 0.6667, 0.3333, 0.0713], ["N", 0.8333, 0.6667, 0.0713], ["N", 0.8333, 0.1667, 0.0713], ["Ga", 0.0, 0.5, 0.1143], ["Ga", 0.1667, 0.8333, 0.1143], ["Ga", 0.0, 0.0, 0.1143], ["Ga", 0.1667, 0.3333, 0.1143], ["Ga", 0.3333, 0.6667, 0.1143], ["Ga", 0.3333, 0.1667, 0.1143], ["Ga", 0.5, 0.5, 0.1143], ["Ga", 0.6667, 0.8333, 0.1143], ["Ga", 0.5, 0.0, 0.1143], ["Ga", 0.6667, 0.3333, 0.1143], ["Ga", 0.8333, 0.6667, 0.1143], ["Ga", 0.8333, 0.1667, 0.1143], ["N", 0.1667, 0.6667, 0.1284], ["N", 0.3333, 1.0, 0.1284], ["N", 0.1667, 0.1667, 0.1284], ["N", 0.3333, 0.5, 0.1284], ["N", 0.5, 0.8333, 0.1284], ["N", 0.5, 0.3333, 0.1284], ["N", 0.6667, 0.6667, 0.1284], ["N", 0.8333, 1.0, 0.1284], ["N", 0.6667, 0.1667, 0.1284], ["N", 0.8333, 0.5, 0.1284], ["N", 0.0, 0.8333, 0.1284], ["N", 1.0, 0.3333, 0.1284], ["Ga", 0.1667, 0.6667, 0.1715], ["Ga", 0.3333, 1.0, 0.1715], ["Ga", 0.1667, 0.1667, 0.1715], ["Ga", 0.3333, 0.5, 0.1715], ["Ga", 0.5, 0.8333, 0.1715], ["Ga", 0.5, 0.3333, 0.1715], ["Ga", 0.6667, 0.6667, 0.1715], ["Ga", 0.8333, 1.0, 0.1715], ["Ga", 0.6667, 0.1667, 0.1715], ["Ga", 0.8333, 0.5, 0.1715], ["Ga", 0.0, 0.8333, 0.1715], ["Ga", 1.0, 0.3333, 0.1715], ["N", 0.0, 0.5, 0.1856], ["N", 0.1667, 0.8333, 0.1856], ["N", 0.0, 0.0, 0.1856], ["N", 0.1667, 0.3333, 0.1856], ["N", 0.3333, 0.6667, 0.1856], ["N", 0.3333, 0.1667, 0.1856], ["N", 0.5, 0.5, 0.1856], ["N", 0.6667, 0.8333, 0.1856], ["N", 0.5, 0.0, 0.1856], ["N", 0.6667, 0.3333, 0.1856], ["N", 0.8333, 0.6667, 0.1856], ["N", 0.8333, 0.1667, 0.1856], ["Ga", 0.0, 0.5, 0.2287], ["Ga", 0.1667, 0.8333, 0.2287], ["Ga", 0.0, 0.0, 0.2287], ["Ga", 0.1667, 0.3333, 0.2287], ["Ga", 0.3333, 0.6667, 0.2287], ["Ga", 0.3333, 0.1667, 0.2287], ["Ga", 0.5, 0.5, 0.2287], ["Ga", 0.6667, 0.8333, 0.2287], ["Ga", 0.5, 0.0, 0.2287], ["Ga", 0.6667, 0.3333, 0.2287], ["Ga", 0.8333, 0.6667, 0.2287], ["Ga", 0.8333, 0.1667, 0.2287], ["N", 0.1667, 0.6667, 0.2428], ["N", 0.3333, 1.0, 0.2428], ["N", 0.1667, 0.1667, 0.2428], ["N", 0.3333, 0.5, 0.2428], ["N", 0.5, 0.8333, 0.2428], ["N", 0.5, 0.3333, 0.2428], ["N", 0.6667, 0.6667, 0.2428], ["N", 0.8333, 1.0, 0.2428], ["N", 0.6667, 0.1667, 0.2428], ["N", 0.8333, 0.5, 0.2428], ["N", 0.0, 0.8333, 0.2428], ["N", 1.0, 0.3333, 0.2428], ["H", 0.3333, 1.0, 0.2652], ["H", 0.1667, 0.1667, 0.2652], ["H", 0.3333, 0.5, 0.2652], ["H", 0.5, 0.8333, 0.2652], ["H", 0.6667, 0.6667, 0.2652], ["H", 0.6667, 0.1667, 0.2652], ["H", 0.8333, 0.5, 0.2652], ["H", 0.0, 0.8333, 0.2652], ["H", 1.0, 0.3333, 0.2652], ["O", 0.9347, 0.7248, 0.7724], ["O", 0.1696, 0.8534, 0.9615], ["O", 0.752, 0.241, 0.8756], ["O", 0.2874, 0.538, 0.9091], ["Ta", 0.5436, 0.3484, 0.7538], ["Hf", 0.931, 0.7478, 0.8617], ["O", 0.8346, 0.6832, 0.9618], ["Ta", 0.1588, 0.1484, 0.7457], ["Ta", 0.3307, 0.9651, 0.9349], ["O", 0.4339, 0.5512, 0.7096], ["O", 0.1644, 0.2146, 0.8525], ["Ta", 0.2735, 0.5107, 0.6876], ["O", 0.899, 0.5544, 0.8728], ["O", 0.1344, 0.2903, 0.9602], ["O", 0.5472, 0.7279, 0.893], ["O", 0.9931, 0.0211, 0.6602], ["O", 0.2409, 0.0196, 0.8193], ["O", 0.0356, 0.6681, 0.9208], ["O", 0.6783, 0.8634, 0.6564], ["O", 0.9658, 0.4723, 0.6576], ["Ta", 0.2133, 0.5475, 0.8196], ["N", 0.6399, 0.3391, 0.9594], ["O", 0.5733, 0.3303, 0.8393], ["Ta", 0.4961, 0.6964, 0.8539], ["O", 0.0288, 0.7606, 0.7103], ["O", 0.4877, 0.3122, 0.7127], ["O", 0.323, 0.6416, 0.6588], ["N", 0.3229, 0.1703, 0.9583], ["O", 0.7903, 0.7663, 0.7137], ["O", 0.7241, 0.4629, 0.7831], ["O", 0.9711, 0.5241, 0.7563], ["Hf", 0.4802, 0.6552, 0.9349], ["O", 0.1342, 0.8216, 0.8599], ["O", 0.1668, 0.9869, 0.9142], ["Hf", 0.5664, 0.2244, 0.8758], ["N", 0.919, 0.3105, 0.7131], ["O", 0.7942, 0.4652, 0.7073], ["O", 0.6301, 0.2392, 0.7547], ["O", 0.2941, 0.2967, 0.9067], ["O", 0.6458, 0.004, 0.7686], ["Ta", 0.1124, 0.0778, 0.8239], ["O", 0.1506, 0.8777, 0.6568], ["Ta", 0.2981, 0.8867, 0.8374], ["O", 0.1583, 0.4537, 0.7843], ["N", 0.6521, 0.3212, 0.6563], ["O", 0.5928, 0.3909, 0.8985], ["O", 0.0117, 0.9967, 0.9574], ["O", 0.4802, 0.41, 0.7894], ["O", 0.8267, 0.1811, 0.9592], ["O", 0.0692, 0.0282, 0.7135], ["O", 0.3317, 0.7344, 0.8508], ["O", 0.3912, 0.8856, 0.7996], ["Ta", 0.1849, 0.373, 0.8818], ["O", 0.0404, 0.4776, 0.9595], ["O", 0.1229, 0.6576, 0.8119], ["Ta", 0.9867, 0.2932, 0.9384], ["O", 0.6136, 0.8706, 0.8304], ["O", 0.5593, 0.8354, 0.7092], ["Ta", 0.6477, 0.9871, 0.6795], ["O", 0.0747, 0.1104, 0.7841], ["Ta", 0.0499, 0.4007, 0.7449], ["Ta", 0.9126, 0.4037, 0.862], ["O", 0.4086, 0.6489, 0.8069], ["Hf", 0.8586, 0.6346, 0.7322], ["O", 0.3402, 0.1978, 0.7554], ["Hf", 0.975, 0.8054, 0.9351], ["Ta", 0.9329, 0.5788, 0.794], ["O", 0.3082, 0.8058, 0.9152], ["O", 0.6497, 0.1466, 0.7039], ["Ta", 0.1617, 0.6096, 0.927], ["O", 0.617, 0.7969, 0.9598], ["N", 0.1461, 0.2943, 0.728], ["Ta", 0.8165, 0.3449, 0.6806], ["O", 0.8731, 0.789, 0.8986], ["O", 0.4856, 0.4787, 0.6571], ["O", 0.1787, 0.5515, 0.7155], ["O", 0.4613, 0.9844, 0.9621], ["O", 0.157, 0.3403, 0.6641], ["N", 0.8269, 0.1632, 0.6616], ["O", 0.4578, 0.1358, 0.9136], ["Ta", 0.6262, 0.4858, 0.817], ["O", 0.8114, 0.045, 0.7161], ["Ta", 0.5362, 0.8468, 0.7929], ["Ta", 0.5056, 0.3303, 0.9359], ["O", 0.5083, 0.985, 0.6566], ["Ta", 0.1741, 0.1449, 0.9325], ["Ta", 0.6038, 0.7055, 0.7254], ["O", 0.337, 0.1761, 0.6568], ["Ta", 0.0046, 0.8578, 0.6794], ["O", 0.3175, 0.6519, 0.9586], ["O", 0.4868, 0.4922, 0.955], ["O", 0.8306, 0.6318, 0.8246], ["O", 0.6053, 0.6184, 0.8403], ["O", 0.3393, 0.5032, 0.8543], ["O", 0.4381, 0.0289, 0.8579], ["Hf", 0.9841, 0.1637, 0.6908], ["O", 0.8625, 0.7169, 0.6574], ["O", 0.8777, 0.4172, 0.8216], ["N", 0.0366, 0.4246, 0.9034], ["O", 0.5867, 0.7439, 0.7645], ["Ta", 0.4956, 0.3251, 0.6723], ["N", 0.0871, 0.4086, 0.8484], ["O", 0.9598, 0.9249, 0.8384], ["Ta", 0.7445, 0.1558, 0.7413], ["O", 0.0338, 0.1949, 0.9091], ["O", 0.9008, 0.2493, 0.7674], ["O", 0.6358, 0.5421, 0.7401]]}, "structure_after_r2scan": {"lattice_angstrom": [[9.567, 5.524, 0.0], [-9.567, 5.524, 0.0], [0.0, 0.0, 45.432]], "sites_fractional": [["Ga", 0.9978, 0.4999, 0.6177], ["Ga", 0.1658, 0.8389, 0.6175], ["Ga", 0.9976, 0.0034, 0.6185], ["Ga", 0.1665, 0.3353, 0.6199], ["Ga", 0.3345, 0.6691, 0.6173], ["Ga", 0.332, 0.1643, 0.6165], ["Ga", 0.498, 0.5007, 0.6161], ["Ga", 0.6688, 0.8362, 0.6169], ["Ga", 0.5024, 0.0011, 0.617], ["Ga", 0.6688, 0.3339, 0.6156], ["Ga", 0.8361, 0.6717, 0.6178], ["Ga", 0.8349, 0.1665, 0.6199], ["N", 0.1661, 0.6696, 0.6051], ["N", 0.3353, 0.0002, 0.6033], ["N", 0.1664, 0.1697, 0.6048], ["N", 0.33, 0.4996, 0.6037], ["N", 0.4995, 0.8324, 0.603], ["N", 0.4991, 0.3336, 0.6026], ["N", 0.6664, 0.6671, 0.604], ["N", 0.8348, 0.003, 0.603], ["N", 0.6699, 0.1669, 0.603], ["N", 0.8349, 0.5051, 0.6031], ["N", 0.0004, 0.8392, 0.6028], ["N", 0.0019, 0.3341, 0.6044], ["Ga", 0.1664, 0.6671, 0.5611], ["Ga", 0.3339, 0.9999, 0.5604], ["Ga", 0.1661, 0.1673, 0.5611], ["Ga", 0.332, 0.4992, 0.5606], ["Ga", 0.5001, 0.8333, 0.5604], ["Ga", 0.5, 0.3333, 0.5601], ["Ga", 0.6672, 0.667, 0.5607], ["Ga", 0.834, 0.0011, 0.5606], ["Ga", 0.6677, 0.1664, 0.5605], ["Ga", 0.8338, 0.5012, 0.5604], ["Ga", 0.9998, 0.8345, 0.5604], ["Ga", 0.0001, 0.3327, 0.5612], ["N", 0.0, 0.5, 0.5463], ["N", 0.1667, 0.8333, 0.5463], ["N", 0.0, 0.0, 0.5463], ["N", 0.1667, 0.3333, 0.5463], ["N", 0.3333, 0.6667, 0.5463], ["N", 0.3333, 0.1667, 0.5463], ["N", 0.5, 0.5, 0.5463], ["N", 0.6667, 0.8333, 0.5463], ["N", 0.5, 0.0, 0.5463], ["N", 0.6667, 0.3333, 0.5463], ["N", 0.8333, 0.6667, 0.5463], ["N", 0.8333, 0.1667, 0.5463], ["Ga", 0.0, 0.5, 0.5032], ["Ga", 0.1667, 0.8333, 0.5032], ["Ga", 0.0, 0.0, 0.5032], ["Ga", 0.1667, 0.3333, 0.5032], ["Ga", 0.3333, 0.6667, 0.5032], ["Ga", 0.3333, 0.1667, 0.5032], ["Ga", 0.5, 0.5, 0.5032], ["Ga", 0.6667, 0.8333, 0.5032], ["Ga", 0.5, 0.0, 0.5032], ["Ga", 0.6667, 0.3333, 0.5032], ["Ga", 0.8333, 0.6667, 0.5032], ["Ga", 0.8333, 0.1667, 0.5032], ["N", 0.1667, 0.6667, 0.4891], ["N", 0.3333, 1.0, 0.4891], ["N", 0.1667, 0.1667, 0.4891], ["N", 0.3333, 0.5, 0.4891], ["N", 0.5, 0.8333, 0.4891], ["N", 0.5, 0.3333, 0.4891], ["N", 0.6667, 0.6667, 0.4891], ["N", 0.8333, 1.0, 0.4891], ["N", 0.6667, 0.1667, 0.4891], ["N", 0.8333, 0.5, 0.4891], ["N", 0.0, 0.8333, 0.4891], ["N", 1.0, 0.3333, 0.4891], ["Ga", 0.1667, 0.6667, 0.4461], ["Ga", 0.3333, 1.0, 0.4461], ["Ga", 0.1667, 0.1667, 0.4461], ["Ga", 0.3333, 0.5, 0.4461], ["Ga", 0.5, 0.8333, 0.4461], ["Ga", 0.5, 0.3333, 0.4461], ["Ga", 0.6667, 0.6667, 0.4461], ["Ga", 0.8333, 1.0, 0.4461], ["Ga", 0.6667, 0.1667, 0.4461], ["Ga", 0.8333, 0.5, 0.4461], ["Ga", 0.0, 0.8333, 0.4461], ["Ga", 1.0, 0.3333, 0.4461], ["N", 0.0, 0.5, 0.432], ["N", 0.1667, 0.8333, 0.432], ["N", 0.0, 0.0, 0.432], ["N", 0.1667, 0.3333, 0.432], ["N", 0.3333, 0.6667, 0.432], ["N", 0.3333, 0.1667, 0.432], ["N", 0.5, 0.5, 0.432], ["N", 0.6667, 0.8333, 0.432], ["N", 0.5, 0.0, 0.432], ["N", 0.6667, 0.3333, 0.432], ["N", 0.8333, 0.6667, 0.432], ["N", 0.8333, 0.1667, 0.432], ["Ga", 0.0, 0.5, 0.3889], ["Ga", 0.1667, 0.8333, 0.3889], ["Ga", 0.0, 0.0, 0.3889], ["Ga", 0.1667, 0.3333, 0.3889], ["Ga", 0.3333, 0.6667, 0.3889], ["Ga", 0.3333, 0.1667, 0.3889], ["Ga", 0.5, 0.5, 0.3889], ["Ga", 0.6667, 0.8333, 0.3889], ["Ga", 0.5, 0.0, 0.3889], ["Ga", 0.6667, 0.3333, 0.3889], ["Ga", 0.8333, 0.6667, 0.3889], ["Ga", 0.8333, 0.1667, 0.3889], ["N", 0.1667, 0.6667, 0.3748], ["N", 0.3333, 1.0, 0.3748], ["N", 0.1667, 0.1667, 0.3748], ["N", 0.3333, 0.5, 0.3748], ["N", 0.5, 0.8333, 0.3748], ["N", 0.5, 0.3333, 0.3748], ["N", 0.6667, 0.6667, 0.3748], ["N", 0.8333, 1.0, 0.3748], ["N", 0.6667, 0.1667, 0.3748], ["N", 0.8333, 0.5, 0.3748], ["N", 0.0, 0.8333, 0.3748], ["N", 1.0, 0.3333, 0.3748], ["H", 0.3333, 1.0, 0.3524], ["H", 0.1667, 0.1667, 0.3524], ["H", 0.3333, 0.5, 0.3524], ["H", 0.5, 0.8333, 0.3524], ["H", 0.6667, 0.6667, 0.3524], ["H", 0.6667, 0.1667, 0.3524], ["H", 0.8333, 0.5, 0.3524], ["H", 0.0, 0.8333, 0.3524], ["H", 1.0, 0.3333, 0.3524], ["Ga", 0.0035, 0.4975, 0.0003], ["Ga", 0.1685, 0.8372, 0.0021], ["Ga", 0.0007, 0.9978, 0.9987], ["Ga", 0.1665, 0.3286, 0.0015], ["Ga", 0.3334, 0.6669, 0.9997], ["Ga", 0.3358, 0.1673, 0.0001], ["Ga", 0.5024, 0.4979, 0.9985], ["Ga", 0.663, 0.8286, 0.9987], ["Ga", 0.4989, 0.9991, 0.0018], ["Ga", 0.6679, 0.3327, 0.9986], ["Ga", 0.8328, 0.6643, 0.0007], ["Ga", 0.8291, 0.1632, 0.0001], ["N", 0.1673, 0.6666, 0.0137], ["N", 0.3344, 0.0023, 0.0156], ["N", 0.1659, 0.1629, 0.0144], ["N", 0.3341, 0.4985, 0.0128], ["N", 0.4986, 0.8312, 0.0144], ["N", 0.5009, 0.3346, 0.0144], ["N", 0.6646, 0.6635, 0.0139], ["N", 0.832, 0.9966, 0.0123], ["N", 0.6666, 0.1658, 0.0142], ["N", 0.8377, 0.4984, 0.0136], ["N", 1.0, 0.8338, 0.0147], ["N", 0.9992, 0.3295, 0.0143], ["Ga", 0.1669, 0.6667, 0.0571], ["Ga", 0.3337, 0.001, 0.0578], ["Ga", 0.1666, 0.1655, 0.0571], ["Ga", 0.3343, 0.5, 0.0566], ["Ga", 0.5, 0.833, 0.0571], ["Ga", 0.5001, 0.3339, 0.0569], ["Ga", 0.6659, 0.666, 0.0568], ["Ga", 0.8332, 0.9992, 0.0563], ["Ga", 0.6667, 0.1672, 0.0571], ["Ga", 0.8337, 0.4996, 0.0567], ["Ga", 0.9998, 0.8338, 0.0572], ["Ga", 0.9996, 0.3327, 0.0573], ["N", 0.0, 0.5, 0.0713], ["N", 0.1667, 0.8333, 0.0713], ["N", 0.0, 0.0, 0.0713], ["N", 0.1667, 0.3333, 0.0713], ["N", 0.3333, 0.6667, 0.0713], ["N", 0.3333, 0.1667, 0.0713], ["N", 0.5, 0.5, 0.0713], ["N", 0.6667, 0.8333, 0.0713], ["N", 0.5, 0.0, 0.0713], ["N", 0.6667, 0.3333, 0.0713], ["N", 0.8333, 0.6667, 0.0713], ["N", 0.8333, 0.1667, 0.0713], ["Ga", 0.0, 0.5, 0.1143], ["Ga", 0.1667, 0.8333, 0.1143], ["Ga", 0.0, 0.0, 0.1143], ["Ga", 0.1667, 0.3333, 0.1143], ["Ga", 0.3333, 0.6667, 0.1143], ["Ga", 0.3333, 0.1667, 0.1143], ["Ga", 0.5, 0.5, 0.1143], ["Ga", 0.6667, 0.8333, 0.1143], ["Ga", 0.5, 0.0, 0.1143], ["Ga", 0.6667, 0.3333, 0.1143], ["Ga", 0.8333, 0.6667, 0.1143], ["Ga", 0.8333, 0.1667, 0.1143], ["N", 0.1667, 0.6667, 0.1284], ["N", 0.3333, 1.0, 0.1284], ["N", 0.1667, 0.1667, 0.1284], ["N", 0.3333, 0.5, 0.1284], ["N", 0.5, 0.8333, 0.1284], ["N", 0.5, 0.3333, 0.1284], ["N", 0.6667, 0.6667, 0.1284], ["N", 0.8333, 1.0, 0.1284], ["N", 0.6667, 0.1667, 0.1284], ["N", 0.8333, 0.5, 0.1284], ["N", 0.0, 0.8333, 0.1284], ["N", 1.0, 0.3333, 0.1284], ["Ga", 0.1667, 0.6667, 0.1715], ["Ga", 0.3333, 1.0, 0.1715], ["Ga", 0.1667, 0.1667, 0.1715], ["Ga", 0.3333, 0.5, 0.1715], ["Ga", 0.5, 0.8333, 0.1715], ["Ga", 0.5, 0.3333, 0.1715], ["Ga", 0.6667, 0.6667, 0.1715], ["Ga", 0.8333, 1.0, 0.1715], ["Ga", 0.6667, 0.1667, 0.1715], ["Ga", 0.8333, 0.5, 0.1715], ["Ga", 0.0, 0.8333, 0.1715], ["Ga", 1.0, 0.3333, 0.1715], ["N", 0.0, 0.5, 0.1856], ["N", 0.1667, 0.8333, 0.1856], ["N", 0.0, 0.0, 0.1856], ["N", 0.1667, 0.3333, 0.1856], ["N", 0.3333, 0.6667, 0.1856], ["N", 0.3333, 0.1667, 0.1856], ["N", 0.5, 0.5, 0.1856], ["N", 0.6667, 0.8333, 0.1856], ["N", 0.5, 0.0, 0.1856], ["N", 0.6667, 0.3333, 0.1856], ["N", 0.8333, 0.6667, 0.1856], ["N", 0.8333, 0.1667, 0.1856], ["Ga", 0.0, 0.5, 0.2287], ["Ga", 0.1667, 0.8333, 0.2287], ["Ga", 0.0, 0.0, 0.2287], ["Ga", 0.1667, 0.3333, 0.2287], ["Ga", 0.3333, 0.6667, 0.2287], ["Ga", 0.3333, 0.1667, 0.2287], ["Ga", 0.5, 0.5, 0.2287], ["Ga", 0.6667, 0.8333, 0.2287], ["Ga", 0.5, 0.0, 0.2287], ["Ga", 0.6667, 0.3333, 0.2287], ["Ga", 0.8333, 0.6667, 0.2287], ["Ga", 0.8333, 0.1667, 0.2287], ["N", 0.1667, 0.6667, 0.2428], ["N", 0.3333, 1.0, 0.2428], ["N", 0.1667, 0.1667, 0.2428], ["N", 0.3333, 0.5, 0.2428], ["N", 0.5, 0.8333, 0.2428], ["N", 0.5, 0.3333, 0.2428], ["N", 0.6667, 0.6667, 0.2428], ["N", 0.8333, 1.0, 0.2428], ["N", 0.6667, 0.1667, 0.2428], ["N", 0.8333, 0.5, 0.2428], ["N", 0.0, 0.8333, 0.2428], ["N", 1.0, 0.3333, 0.2428], ["H", 0.3333, 1.0, 0.2652], ["H", 0.1667, 0.1667, 0.2652], ["H", 0.3333, 0.5, 0.2652], ["H", 0.5, 0.8333, 0.2652], ["H", 0.6667, 0.6667, 0.2652], ["H", 0.6667, 0.1667, 0.2652], ["H", 0.8333, 0.5, 0.2652], ["H", 0.0, 0.8333, 0.2652], ["H", 1.0, 0.3333, 0.2652], ["O", 0.9576, 0.7306, 0.7727], ["O", 0.1781, 0.857, 0.9615], ["O", 0.7631, 0.2411, 0.8755], ["O", 0.2987, 0.5414, 0.9082], ["Ta", 0.5616, 0.3519, 0.7536], ["Hf", 0.9447, 0.7493, 0.8613], ["O", 0.8421, 0.6846, 0.9616], ["Ta", 0.1736, 0.1441, 0.746], ["Ta", 0.3396, 0.9666, 0.9347], ["O", 0.4552, 0.5586, 0.7092], ["O", 0.1791, 0.2182, 0.8526], ["Ta", 0.296, 0.5141, 0.6859], ["O", 0.9097, 0.5545, 0.8728], ["O", 0.142, 0.2921, 0.9602], ["O", 0.5605, 0.7273, 0.8931], ["O", 0.998, 0.0198, 0.6602], ["O", 0.2564, 0.0207, 0.8195], ["O", 0.0461, 0.6711, 0.9209], ["O", 0.6826, 0.8644, 0.6564], ["O", 0.9661, 0.4703, 0.6574], ["Ta", 0.2322, 0.5511, 0.8202], ["N", 0.6515, 0.3416, 0.9588], ["O", 0.5925, 0.3301, 0.8388], ["Ta", 0.5137, 0.6973, 0.8537], ["O", 0.0387, 0.757, 0.7097], ["O", 0.5006, 0.3167, 0.7127], ["O", 0.3353, 0.6468, 0.658], ["N", 0.333, 0.1742, 0.9583], ["O", 0.8087, 0.7717, 0.7133], ["O", 0.7445, 0.4686, 0.782], ["O", 0.9923, 0.5289, 0.7561], ["Hf", 0.4886, 0.6563, 0.9346], ["O", 0.1474, 0.8207, 0.86], ["O", 0.1769, 0.9895, 0.9143], ["Hf", 0.5779, 0.2242, 0.8756], ["N", 0.9367, 0.3133, 0.7128], ["O", 0.8048, 0.4614, 0.7096], ["O", 0.644, 0.2392, 0.755], ["O", 0.3067, 0.2984, 0.9071], ["O", 0.6669, 0.0094, 0.7696], ["Ta", 0.1281, 0.0799, 0.8241], ["O", 0.1508, 0.8745, 0.6566], ["Ta", 0.3118, 0.8866, 0.8373], ["O", 0.1775, 0.463, 0.7842], ["N", 0.6602, 0.3305, 0.657], ["O", 0.6024, 0.3907, 0.8981], ["O", 0.0197, 0.999, 0.9573], ["O", 0.4995, 0.4115, 0.7893], ["O", 0.8338, 0.18, 0.9587], ["O", 0.0792, 0.0271, 0.7132], ["O", 0.3469, 0.7347, 0.8508], ["O", 0.4084, 0.8875, 0.7999], ["Ta", 0.1961, 0.3756, 0.8815], ["O", 0.048, 0.478, 0.9594], ["O", 0.1426, 0.6638, 0.8121], ["Ta", 0.9943, 0.2944, 0.9382], ["O", 0.632, 0.8727, 0.831], ["O", 0.5736, 0.8407, 0.7101], ["Ta", 0.6556, 0.9891, 0.6797], ["O", 0.0904, 0.1099, 0.7843], ["Ta", 0.0707, 0.4037, 0.7441], ["Ta", 0.9238, 0.4044, 0.862], ["O", 0.4292, 0.652, 0.8076], ["Hf", 0.8746, 0.6361, 0.7334], ["O", 0.357, 0.1995, 0.7553], ["Hf", 0.9834, 0.8072, 0.935], ["Ta", 0.9551, 0.5828, 0.7938], ["O", 0.3182, 0.807, 0.9153], ["O", 0.6656, 0.1523, 0.7043], ["Ta", 0.1696, 0.6095, 0.9267], ["O", 0.6229, 0.7979, 0.9597], ["N", 0.1602, 0.2912, 0.7291], ["Ta", 0.8234, 0.3436, 0.6818], ["O", 0.8864, 0.7921, 0.8981], ["O", 0.4744, 0.4735, 0.6569], ["O", 0.1985, 0.5487, 0.7142], ["O", 0.4694, 0.9872, 0.9622], ["O", 0.1677, 0.3417, 0.6639], ["N", 0.8348, 0.1637, 0.6619], ["O", 0.4668, 0.1368, 0.9136], ["Ta", 0.6459, 0.4872, 0.8168], ["O", 0.824, 0.0462, 0.7165], ["Ta", 0.5546, 0.8505, 0.7934], ["Ta", 0.5167, 0.3322, 0.9356], ["O", 0.5173, 0.9895, 0.657], ["Ta", 0.1831, 0.1475, 0.9324], ["Ta", 0.6228, 0.7119, 0.7256], ["O", 0.3463, 0.1733, 0.6572], ["Ta", 0.0065, 0.8546, 0.68], ["O", 0.3238, 0.651, 0.9584], ["O", 0.4944, 0.4931, 0.9549], ["O", 0.8489, 0.6342, 0.824], ["O", 0.6217, 0.617, 0.8408], ["O", 0.3523, 0.5039, 0.8538], ["O", 0.4507, 0.0278, 0.8585], ["Hf", 0.9955, 0.1637, 0.6916], ["O", 0.8638, 0.7146, 0.6575], ["O", 0.8925, 0.4202, 0.8217], ["N", 0.0446, 0.4255, 0.9031], ["O", 0.6044, 0.7482, 0.7648], ["Ta", 0.5001, 0.3274, 0.6725], ["N", 0.1006, 0.4109, 0.8484], ["O", 0.9758, 0.9262, 0.8384], ["Ta", 0.7623, 0.1594, 0.7421], ["O", 0.0449, 0.1973, 0.9092], ["O", 0.9192, 0.2558, 0.7673], ["O", 0.652, 0.5479, 0.7403]]}, "definitions": "The barrier for holes is the channel's valence edge less the insulator's, and that for electrons is the insulator's conduction edge less the channel's. By our own rule, the glass's valence edge passes over one filled level for every 20 anions, which in oxides usually puts it 0.2 to 0.7 eV under the highest, and with nitrogen can put it further. Its conduction edge passes over up to as many empty levels that are spread over fewer than ten atoms.", "run_times": ["r²SCAN and HSE06 on the channel's crystal (4 atoms): 11 s on 16 vCPUs (Intel Xeon).", "melt, quench and vibrations of the glass with PET-MAD, 6 runs (99 atoms): 874 to 940 s each on 4 vCPUs (Intel Xeon).", "r²SCAN relaxation of the glass in the DFT code, 6 runs (99 atoms): 133 to 1,050 s each on 16 vCPUs (AMD EPYC, Intel Xeon).", "levels of the glass in the DFT code, once with HSE06 and twice with dielectric-dependent PBE0, 6 runs (99 atoms): 275 to 479 s each on 16 vCPUs (AMD EPYC, Intel Xeon).", "melt and quench of the insulator on the channel with PET-MAD, 10 runs (275 atoms): 544 to 1,701 s each on 16 vCPUs (AMD EPYC, Intel Xeon).", "r²SCAN relaxation of the stack in the DFT code, 10 runs (365 atoms): 399 to 1,304 s each on 16 vCPUs (Intel Xeon)."]}